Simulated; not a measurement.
{"formula": "La2O(CN2)2", "space_group": "C2/c", "property": "phonon spectrum", "method": {"name": "harmonic phonons by finite displacements in r²SCAN", "program": "The DFT code for the forces and phonopy 4.13 for the interpolation, with our own scripts for the force constants and sums", "known_error": "In our tests of r²SCAN on insulators without moments, the highest optical frequency at Γ, without any longitudinal shift, was typically 1.3% from the measured one (91 crystals) and the entropy at 298 K 1.2% (62), with nine in ten within about 6 and 4%, but one soft polar mode was 30% too low."}, "notes": ["The force constants are from frozen waves at 6 distinct wavevectors, on a superlattice that is at least 12 Å across.", "The LO–TO splitting is from Born charges and ε∞ found by perturbation theory with r²SCAN.", "The optical frequencies at Γ are without the shift of the longitudinal modes.", "The sums over the modes are given whether or not the crystal survives to each temperature, and leave out anharmonicity and thermal expansion.", "An instability between the calculated wavevectors could be missed, as could a weak one to a uniform strain.", "The Debye temperature is that of a Debye spectrum with the same mean frequency, and can lie far from the usual one, which rests on the sound waves.", "The dispersion's lines are in the reciprocal axes of the conventional cell, and run from Γ up to the wave that doubles the primitive cell. A point with * is interpolated, which is least sure for the lowest branches, and can make a real mode imaginary. At ζ = 0 the longitudinal modes have their shift for that direction.", "Wavevectors q are in the reciprocal axes of the conventional cell.", "The remaining notes are on the crystal's structure and ground state.", "The gap in r²SCAN is typically 20 to 30% too narrow, by our tests."], "values": {"has_imaginary_modes": false, "highest_frequency_cm-1": 2119, "optical_frequencies_at_gamma_cm-1": [92, 105, 106, 113, 117, 119, 140, 150, 154, 168, 180, 191, 191, 192, 199, 202, 216, 221, 222, 237, 237, 251, 258, 264, 270, 272, 275, 288, 315, 320, 344, 364, 426, 442, 446, 660, 661, 671, 673, 682, 682, 685, 686, 1291, 1293, 1294, 1296, 2031, 2034, 2036, 2048], "highest_longitudinal_frequency_at_gamma_cm-1": 2119, "frequencies_at_zone_boundary_cm-1": {"q = (1, 0, 0)": [50, 52, 75, 88, 90, 99, 110, 112, 118, 122, 157, 165, 167, 176, 181, 187, 195, 201, 217, 218, 219, 221, 243, 243, 245, 253, 268, 270, 284, 286, 316, 321, 327, 353, 366, 449, 451, 463, 659, 668, 670, 673, 682, 685, 685, 687, 1293, 1294, 1294, 1294, 2021, 2034, 2049, 2088], "q = (1/2, 1/2, 0)": [62, 76, 84, 90, 98, 111, 119, 133, 133, 137, 148, 166, 173, 175, 180, 182, 192, 196, 219, 221, 225, 228, 231, 237, 251, 257, 265, 275, 284, 288, 295, 307, 312, 358, 389, 424, 438, 445, 661, 661, 671, 672, 683, 684, 686, 693, 1292, 1293, 1294, 1296, 2031, 2046, 2057, 2078], "q = (0, 0, 1/2)": [68, 68, 78, 78, 100, 100, 114, 114, 137, 137, 168, 168, 175, 175, 185, 185, 193, 193, 202, 202, 234, 234, 243, 243, 257, 257, 267, 267, 273, 273, 316, 316, 350, 350, 416, 416, 434, 434, 661, 661, 673, 673, 683, 683, 686, 686, 1292, 1292, 1295, 1295, 2030, 2030, 2080, 2080], "q = (1, 0, 1/2)": [70, 70, 90, 90, 105, 105, 110, 110, 137, 137, 158, 158, 163, 163, 181, 181, 192, 192, 206, 206, 225, 225, 253, 253, 259, 259, 267, 267, 281, 281, 329, 329, 356, 356, 415, 415, 421, 421, 662, 662, 675, 675, 682, 682, 686, 686, 1292, 1292, 1295, 1295, 2018, 2018, 2075, 2075], "q = (1/2, 1/2, 1/2)": [76, 86, 87, 96, 98, 104, 107, 118, 142, 146, 158, 164, 170, 180, 182, 190, 191, 199, 206, 211, 222, 230, 237, 248, 248, 262, 271, 271, 277, 284, 314, 315, 349, 353, 391, 395, 414, 435, 660, 662, 671, 674, 683, 685, 686, 688, 1292, 1294, 1294, 1295, 2021, 2049, 2061, 2096]}, "dispersion_cm-1": {"(ζ, 0, 0)": {"ζ = 0": [0, 0, 0, 92, 105, 106, 113, 117, 119, 140, 150, 159, 168, 180, 191, 191, 199, 202, 204, 216, 222, 226, 237, 251, 258, 264, 269, 272, 275, 288, 308, 315, 344, 350, 364, 426, 446, 466, 660, 667, 671, 673, 682, 685, 686, 686, 1291, 1293, 1294, 1296, 2034, 2036, 2048, 2087], "ζ = 1/2*": [33, 33, 73, 85, 91, 104, 105, 113, 122, 128, 156, 159, 169, 178, 186, 189, 198, 203, 209, 215, 224, 230, 235, 250, 254, 255, 268, 271, 279, 283, 310, 320, 337, 352, 365, 437, 450, 465, 659, 667, 671, 673, 682, 685, 686, 687, 1291, 1293, 1294, 1296, 2027, 2036, 2049, 2088], "ζ = 1": [50, 52, 75, 88, 90, 99, 110, 112, 118, 122, 157, 165, 167, 176, 181, 187, 195, 201, 217, 218, 219, 221, 243, 243, 245, 253, 268, 270, 284, 286, 316, 321, 327, 353, 366, 449, 451, 463, 659, 668, 670, 673, 682, 685, 685, 687, 1293, 1294, 1294, 1294, 2021, 2034, 2049, 2088]}, "(0, ζ, 0)": {"ζ = 0": [0, 0, 0, 92, 105, 106, 113, 117, 119, 140, 151, 154, 168, 181, 191, 191, 192, 201, 216, 221, 222, 237, 237, 237, 251, 258, 264, 270, 275, 288, 315, 320, 344, 364, 379, 434, 442, 446, 660, 661, 671, 673, 682, 682, 685, 696, 1291, 1294, 1294, 1296, 2031, 2034, 2048, 2078], "ζ = 1/2*": [59, 67, 87, 97, 98, 113, 120, 120, 130, 146, 150, 164, 174, 175, 180, 187, 192, 199, 208, 223, 227, 230, 231, 243, 245, 258, 269, 272, 279, 286, 296, 310, 314, 359, 385, 428, 433, 446, 660, 663, 671, 672, 683, 684, 686, 694, 1292, 1293, 1294, 1295, 2030, 2043, 2061, 2076], "ζ = 1": [50, 52, 75, 88, 90, 99, 110, 112, 118, 122, 157, 165, 167, 176, 181, 187, 195, 201, 217, 218, 219, 221, 243, 243, 245, 253, 268, 270, 284, 286, 316, 321, 327, 353, 366, 449, 451, 463, 659, 668, 670, 673, 682, 685, 685, 687, 1293, 1294, 1294, 1294, 2021, 2034, 2049, 2088]}, "(0, 0, ζ)": {"ζ = 0": [0, 0, 0, 92, 105, 106, 113, 117, 119, 140, 150, 166, 168, 180, 191, 191, 199, 199, 202, 216, 221, 222, 237, 251, 254, 258, 264, 272, 275, 288, 315, 317, 344, 364, 398, 426, 446, 452, 660, 662, 671, 673, 682, 685, 685, 686, 1291, 1293, 1294, 1296, 2034, 2036, 2048, 2098], "ζ = 1/4*": [38, 39, 71, 92, 94, 101, 109, 123, 127, 134, 161, 166, 179, 180, 181, 185, 195, 200, 203, 204, 227, 231, 239, 250, 255, 258, 266, 269, 270, 284, 314, 318, 345, 357, 402, 428, 437, 445, 660, 661, 672, 674, 682, 684, 686, 686, 1291, 1293, 1295, 1297, 2025, 2042, 2057, 2094], "ζ = 1/2": [68, 68, 78, 78, 100, 100, 114, 114, 137, 137, 168, 168, 175, 175, 185, 185, 193, 193, 202, 202, 234, 234, 243, 243, 257, 257, 267, 267, 273, 273, 316, 316, 350, 350, 416, 416, 434, 434, 661, 661, 673, 673, 683, 683, 686, 686, 1292, 1292, 1295, 1295, 2030, 2030, 2080, 2080]}}, "density_of_states": {"bin_width_cm-1": 200, "percent_of_modes": [33, 32, 6, 15, 0, 0, 7, 0, 0, 0, 7]}, "mean_frequency_cm-1": 504, "mean_frequency_by_element_cm-1": {"La": 128, "C": 860, "O": 346, "N": 552}, "debye_temperature_of_the_mean_frequency_K": 966, "widest_gap_cm-1": 719, "branch_groups": [{"branches": 38, "range_cm-1": [0, 466], "kinetic_energy_percent": {"N": 43, "La": 32, "O": 16}}, {"branches": 8, "range_cm-1": [659, 696], "kinetic_energy_percent": {"C": 67, "N": 32}}, {"branches": 4, "range_cm-1": [1290, 1299], "kinetic_energy_percent": {"N": 100}}, {"branches": 4, "range_cm-1": [2018, 2119], "kinetic_energy_percent": {"C": 71, "N": 29}}], "zero_point_energy_meV_per_atom": 93.7, "vibrational_free_energy_meV_per_atom": {"50 K": 93, "100 K": 92, "200 K": 82, "298 K": 64, "600 K": -22, "1000 K": -188}, "vibrational_entropy_J_per_K_mol_atoms": {"50 K": 1.5, "100 K": 5.5, "200 K": 13.7, "298 K": 20.2, "600 K": 33.8, "1000 K": 45.2}, "isochoric_heat_capacity_J_per_K_mol_atoms": {"50 K": 3.3, "100 K": 8.8, "200 K": 14.7, "298 K": 17.5, "600 K": 21.3, "1000 K": 23.1}, "isochoric_specific_heat_at_298_K_J_per_g_K": 0.422, "mean_on_site_force_constant_N_per_m": {"La": 165, "C": 861, "O": 121, "N": 476}, "rms_displacement_along_one_axis_at_298_K_Å": {"La": 0.078, "C": 0.089, "O": 0.089, "N": 0.103}, "rms_displacement_along_one_axis_at_0_K_Å": {"La": 0.034, "C": 0.058, "O": 0.059, "N": 0.065}, "rms_displacement_by_axis_at_298_K_Å": {"La": {"a": 0.074, "b": 0.08, "c": 0.078}, "C": {"a": 0.087, "b": 0.091, "c": 0.091}, "O": {"a": 0.089, "b": 0.091, "c": 0.088}, "N": {"a": 0.101, "b": 0.103, "c": 0.11}}}, "structure": {"cell": {"a": 13.54, "b": 6.262, "c": 6.108, "beta": 104.76}, "sites": [["La", "8f", 0.1006, 0.2146, 0.0754], ["C", "8f", 0.1526, 0.2736, 0.6116], ["O", "4e", 0, 0.9741, 0.25], ["N", "8f", 0.0922, 0.3823, 0.4705], ["N", "8f", 0.2084, 0.1582, 0.7523]], "relaxed_in": "r²SCAN", "starting_structure": "a measured one from the Crystallography Open Database"}, "ground_state": {"method": "r²SCAN", "program": "dft", "energy_above_hull_meV_per_atom": 0, "magnetic_order": "none"}, "notes_on_the_results": {"notes": ["The zone's boundary is listed only where a wave doubles the cell. The softest mode there has 83% of its kinetic energy on La, and moves the atoms mostly along b."]}, "run_times": {"this_property": ["r²SCAN single point, 29 runs (18 atoms, 48 k-points): 14 to 25 s each on 4 vCPUs (AMD EPYC), summing to 10 min.", "r²SCAN single point, 96 runs (36 atoms, 24 k-points): 14 to 28 s each on 16 vCPUs (AMD EPYC), summing to 29 min.", "r²SCAN DFPT permittivity and Born charges with their ground state (18 atoms, 48 k-points, further k-points of its own for the field's response): 14 s on 16 vCPUs (AMD EPYC).", "phonopy, phonon spectrum and thermal properties from given force constants (18 atoms): 22 s on 4 vCPUs (Intel Xeon).", "phonopy, phonon density of states from given force constants (18 atoms): 9 s on 4 vCPUs (Intel Xeon).", "phonopy, phonon dispersion from given force constants (18 atoms): 2 s on 4 vCPUs (Intel Xeon).", "Together these used 8.6 vCPU-hours."]}}